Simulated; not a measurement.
{"formula": "SrSnF4", "space_group": "P4/nmm", "property": "electronic permittivity and Born charges", "method": {"name": "HSE06 perturbation theory, with the ions held, on the structure from r²SCAN+rVV10", "program": "dft", "known_error": "In our tests of HSE06 on 19 crystals without moments, the electronic permittivity was typically 2% from the measured one, and at worst 35% too low."}, "notes": ["Those differ slightly, which adds to the error of any difference between the runs, and can by itself fail a check.", "The indices and the reflectance, at normal incidence, hold well below the gap and above the vibrations, and the polarisability is by Clausius and Mossotti's relation. A single permittivity is a mean over directions, and the single index and the reflectance follow from the mean electronic permittivity. The principal indices are listed lowest first, and the birefringence is their spread.", "Tensors have x along a and y in the plane of a and b, and a Born tensor is that of the atom at its site's listed position, with a row for each direction of the field. An element's sites are numbered in the structure's order.", "The structure's stability wasn't tested in HSE06.", "The values leave out spin–orbit coupling.", "The remaining notes are on the crystal's structure and ground state.", "The gap of a halide in r²SCAN+rVV10 is typically 25 to 35% too narrow, by our tests."], "caution": "Some of these results are doubtful; see the notes after them.", "structure": {"origin_choice": 2, "cell": {"a": 4.232, "c": 10.268}, "sites": [["Sr", "2c", 0.25, 0.25, 0.1224], ["Sn", "2c", 0.25, 0.25, 0.628], ["F", "2a", 0.75, 0.25, 0], ["F", "2c", 0.25, 0.25, 0.8291], ["F", "4f", 0.75, 0.25, 0.303]], "relaxed_in": "r²SCAN+rVV10", "starting_structure": "a calculated one from the Materials Cloud three-dimensional crystals database, as copied in the data set Massive Atomic Diversity"}, "values": {"electronic_permittivity": 2.99, "refractive_index": 1.73, "principal_refractive_indices": [1.649, 1.769, 1.769], "birefringence": 0.12, "reflectance_below_the_gap": 0.071, "electronic_polarisability_Å3_per_formula_unit": 8.76, "electronic_permittivity_tensor": [[3.13, 0, 0], [0, 3.13, 0], [0, 0, 2.72]], "born_charges_e": [{"site": "Sr", "mean": 2.63, "tensor": [[2.55, 0, 0], [0, 2.55, 0], [0, 0, 2.78]]}, {"site": "Sn", "mean": 3.09, "tensor": [[3.34, 0, 0], [0, 3.34, 0], [0, 0, 2.58]]}, {"site": "F1", "mean": -1.31, "tensor": [[-1.28, 0, 0], [0, -1.28, 0], [0, 0, -1.36]]}, {"site": "F2", "mean": -1.3, "tensor": [[-0.99, 0, 0], [0, -0.99, 0], [0, 0, -1.93]]}, {"site": "F3", "mean": -1.55, "tensor": [[-0.69, 0, 0], [0, -2.93, 0], [0, 0, -1.03]]}]}, "ground_state": {"method": "r²SCAN+rVV10", "program": "dft", "energy_above_hull_meV_per_atom": 15, "magnetic_order": "none"}, "notes_on_the_results": {"notes": ["The field's k-mesh was a little too coarse. So HSE06's response is corrected by two thirds of the change that r²SCAN shows from that mesh to a converged one, since HSE06's electronic permittivity changed by about that share in our tests. Uncorrected, the mean electronic permittivity is 2.97.", "The remaining notes are on the crystal's structure and ground state.", "Learned potentials relaxed some other structures of this formula and put them higher, and DFT didn't calculate them, so one may still be lower."]}, "run_times": {"this_property": ["HSE06 single point (12 atoms, 16 k-points): 8 s on 16 vCPUs (AMD EPYC).", "HSE06 DFPT permittivity and Born charges with their ground state (12 atoms, 16 k-points): 2.1 min on 16 vCPUs (AMD EPYC).", "r²SCAN DFPT permittivity and Born charges with their ground state (12 atoms, 16 k-points): 34 s on 4 vCPUs (AMD EPYC).", "r²SCAN DFPT permittivity and Born charges with their ground state (12 atoms, 64 k-points, 64-point k-mesh for the density and further k-points of its own for the field's response): 9 s on 16 vCPUs (Intel Xeon).", "Together these used 41 vCPU-minutes."]}}